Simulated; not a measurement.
{"formula": "Fe2SeS3", "space_group": "Pm", "property": "effective masses", "method": {"name": "r²SCAN without spin–orbit coupling or phonons, as the bare bands' conductivity masses, averaged over each edge's carriers at 300 K", "program": "The DFT code and BoltzTraP2 26.3.1", "known_error": "We have no test on the edges of a gap that may lie between d levels, whose masses depend strongly on the functional."}, "notes": ["A carrier's mass is the harmonic mean over directions.", "The distance to the next band is the least at one k-point, among the states within 0.1 eV of the edge.", "Coordinates of k are in the reciprocal axes of the conventional cell."], "caution": "Some of these results are doubtful; see the notes after them.", "values": {"electron_mass_mₑ": 1.9, "electron_masses_by_direction_mₑ": {"at 5° from [101]": 1.1, "along b": 2.5, "at 6° from [10−1]": 4.1}, "electron_density_of_states_mass_mₑ": 2.7, "effective_density_of_conduction_states_at_300_K_per_cm3": 1.1e+20, "conduction_bottom_at": "zone-boundary point k = (0, 0.5, 0.5)", "distance_to_the_next_conduction_band_eV": 0.03, "hole_mass_mₑ": 1.0, "hole_masses_by_direction_mₑ": {"at 20° from a": 0.58, "at 20° from the normal to the ab plane": 1.4, "along b": 1.8}, "hole_density_of_states_mass_mₑ": 1.6, "effective_density_of_valence_states_at_300_K_per_cm3": 5.1e+19, "valence_top_at": "near k = (0.39, 0, −0.06)", "distance_to_the_next_valence_band_eV": 0.14}, "structure": {"cell": {"a": 4.528, "b": 3.431, "c": 5.496, "beta": 90.92}, "sites": [["Fe", "1a", 0, 0, 0], ["Fe", "1b", 0.4854, 0.5, 0.5123], ["Se", "1a", 0.7895, 0, 0.382], ["S", "1a", 0.2037, 0, 0.6358], ["S", "1b", 0.2919, 0.5, 0.1292], ["S", "1b", 0.7, 0.5, 0.8816]], "relaxed_in": "r²SCAN", "starting_structure": "a calculated one from the Open Quantum Materials Database"}, "ground_state": {"method": "r²SCAN", "program": "dft", "energy_above_hull_meV_per_atom": 31, "magnetic_order": "none"}, "notes_on_the_results": {"notes": ["HSE06 puts the conduction bottom near k = (0.01, 0, −0.37), so the electrons' masses may differ from these.", "The gap of these bands, 1.08 eV, is well under HSE06's with spin–orbit coupling, 1.90, but HSE06 can overstate the gaps of such compounds, so either may be the nearer.", "The remaining notes are on the crystal's structure and ground state.", "At its size, the gap in r²SCAN is typically 20 to 40% too narrow, by our tests, and can be under half the real one."]}, "run_times": {"this_property": ["r²SCAN single point with band energies, 6 runs (6 atoms, 100 k-points): from 6 s (bands at 1 k-point) to 20 s (bands at 320 k-points) on 4 vCPUs (AMD EPYC), summing to 92 s.", "BoltzTraP2, band interpolation and Boltzmann transport (6 atoms, 4 bands, 676 irreducible k-points): 23 s on 4 vCPUs (AMD EPYC).", "Together these used 7.7 vCPU-minutes."]}}